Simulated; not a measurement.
{"formula": "BaAlSn", "space_group": "P-6m2", "property": "relaxed structure and formation energy", "method": {"name": "r²SCAN", "program": "dft", "known_error": "On alloys and other crystals with few anions or none in our tests, it missed measured formation enthalpies by 0.05 eV per atom and volumes by 1.5% on average. Its competing phases and elements may have used any of our builds. Put on one zero, their energies agreed within 0.13 meV per atom in nine of ten, but about one magnetic run in fifty ended in another state."}, "notes": ["A learned potential took the relaxation's first steps, and DFT finished it. No distortion of lower symmetry was looked for, except any that an order of spins or orbitals brings, so the crystal may be unstable against one.", "The values with spin–orbit coupling rest on a further run, with no atom moved. All the others leave it out.", "The hull is built from a list of measured and predicted phases of these elements, in the same method. Most of those were relaxed by a learned potential and then loosely by DFT, which in a few left the potential's cell as it was.", "The states at the Fermi level are averaged over about 0.1 eV.", "The formation energy is relative to bcc Ba, fcc Al and grey Sn.", "The relaxed crystal is itself among the listed phases, one from the Materials Project.", "r²SCAN puts grey tin, the reference for Sn, about 0.1 eV per atom too far below white tin, the metal (against the real difference in Mehl et al., arXiv:2010.07168). So a metal's formation energy can be about 0.1 eV too high for each Sn atom, as our fit to measured intermetallics also finds, with a wide scatter. That changes its energy above the hull only where elemental Sn is a competing phase."], "structure": {"cell": {"a": 4.646, "c": 5.225}, "sites": [["Ba", "1a", 0, 0, 0], ["Al", "1d", "1/3", "2/3", 0.5], ["Sn", "1f", "2/3", "1/3", 0.5]], "relaxed_in": "r²SCAN", "before_relaxation": {"source": "a calculated one from the Materials Project", "space_group": "P-6m2", "cell": {"a": 4.697, "c": 5.177}, "sites": [["Ba", "1a", 0, 0, 0], ["Al", "1d", "1/3", "2/3", 0.5], ["Sn", "1f", "2/3", "1/3", 0.5]]}}, "values": {"formation_energy_eV_per_atom": -0.562, "energy_above_hull_meV_per_atom": 15, "cohesive_energy_eV_per_atom": 3.53, "band_gap_eV": 0.0, "states_at_fermi_level_per_eV_per_atom": 0.45, "unenhanced_sommerfeld_coefficient_mJ_per_K2_per_mol_of_atoms": 1.05, "density_g_per_cm3": 4.81, "volume_Å3_per_atom": 32.56, "magnetic_order": "none", "formation_energy_with_spin_orbit_eV_per_atom": -0.563, "band_gap_with_spin_orbit_eV": 0.0, "states_at_fermi_level_with_spin_orbit_per_eV_per_atom": 0.45, "dimensions_of_bonding": 3, "is_polar": false, "nearest_neighbours_Å": {"Al–Sn": 2.68, "Ba–Al": 3.74}, "neighbours": {"Ba": "6 Al at 3.74 Å and 6 Sn at 3.74 Å", "Al": "3 Sn at 2.68 Å and 6 Ba at 3.74 Å", "Sn": "3 Al at 2.68 Å and 6 Ba at 3.74 Å"}, "lowest_mixture_of_other_formulas": [{"formula": "Ba3Al2Sn4", "space_group": "C2/m", "share_of_atoms": 0.5, "formation_energy_eV_per_atom": -0.622, "structure_is_from": "OQMD"}, {"formula": "BaAl4", "space_group": "I4/mmm", "share_of_atoms": 0.278, "formation_energy_eV_per_atom": -0.28, "structure_is_from": "the Materials Project"}, {"formula": "BaSn", "space_group": "Cmcm", "share_of_atoms": 0.222, "formation_energy_eV_per_atom": -0.846, "structure_is_from": "the Materials Project"}], "energy_above_that_mixture_meV_per_atom": 15}, "notes_on_the_results": {"notes": ["Another structure of this formula, one from Alexandria in space group P6_3/mmc, lies 5 meV per atom below the crystal. That structure has a formation energy of −0.567 eV per atom and 32.6 Å³ per atom, and is listed with 12 atoms in its primitive cell. On its own mesh of k-points, that structure's gap is zero in r²SCAN.", "No lower state came from starting with parallel or opposed spins."]}, "run_times": {"relaxation_and_ground_state": ["The learned potential PET-MAD, first guess at the structure, which DFT may not use (3 atoms): 11 s on 4 vCPUs (Intel Xeon).", "r²SCAN single point, 8 runs: from 4 s (3 atoms, 5×5×5 k-mesh, spin-polarised) to 22 s (6 atoms, 224 k-points, spin-polarised, light settings) on 4 vCPUs, summing to 80 s.", "r²SCAN relaxation, 2 runs (3 atoms): 7 s (448 k-points, 3 steps) and 32 s (2,548 k-points, 4 steps) on 4 vCPUs.", "r²SCAN single point with band energies (3 atoms, 648 k-points, bands at 186 k-points): 9 s on 4 vCPUs (Intel Xeon Platinum 8488C).", "r²SCAN single point with density of states (3 atoms, 1,617 k-points): 26 s on 4 vCPUs (Intel Xeon Platinum 8488C).", "r²SCAN+SOC single point with density of states (3 atoms, 1,617 k-points): 16 s on 4 vCPUs (Intel Xeon 6975P-C).", "Together these used 12 vCPU-minutes."]}}